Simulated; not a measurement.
{"formula": "Rb6AuH3Cl2", "space_group": "C2/m", "property": "refractive index and optical absorption", "method": {"name": "r²SCAN+rVV10 by independent particles, moved to HSE06's gap, without excitons, local fields, phonons or spin–orbit coupling", "program": "dft", "known_error": "In our tests on 54 crystals with direct gaps over 1.2 eV, it missed the refractive index measured below the gap by 3% on average, while Abbe numbers were about a quarter too high, and absorption near the edge was often only half the measured."}, "notes": ["If p, d or f levels of Au form a band edge, spin–orbit coupling mixes them, which can shrink the spread between polarisations.", "The onsets share the error of HSE06's gap. In our tests on 150 semiconductors to which it gave 1 to 4 eV, HSE06 missed the measured gap by 0.3 eV on average, and was up to about 1 eV too narrow in ionic ones.", "Coordinates of k are in the reciprocal axes of the conventional cell.", "The remaining notes are on the crystal's structure and ground state.", "In our tests on compounds of Rh, Ir, Pd, Pt or Au with oxygen or a halogen, the gap in r²SCAN+rVV10 was typically 30 to 50% narrower than HSE06's, which may itself be too wide."], "caution": "Some of these results are doubtful; see the notes after them.", "values": {"refractive_index_at_long_wavelengths": 1.71, "electronic_permittivity": 2.94, "refractive_index_at_589_nm": 1.78, "refractive_index_at_589_nm_by_polarisation": {"at 48° from a": 1.76, "at 34° from c": 1.79, "along b": 1.8}, "birefringence_at_long_wavelengths": 0.02, "birefringence_at_589_nm": 0.035, "abbe_number": 14, "onset_of_direct_absorption_at_1_per_μm_eV": 3.53, "onset_above_band_gap_eV": 0.01, "onset_of_direct_absorption_at_10_per_μm_eV": 3.79, "direct_absorption_at_589_nm_per_μm": 0, "efficiency_of_an_ideal_solar_cell_0.5_μm_thick_by_direct_absorption_percent": 1.1}, "structure": {"cell": {"a": 19.554, "b": 4.433, "c": 9.015, "beta": 103.79}, "sites": [["Rb", "4i", 0.1625, 0, 0.5957], ["Rb", "4i", 0.1751, 0, 0.0744], ["Rb", "4i", 0.495, 0, 0.2754], ["Au", "2a", 0, 0, 0], ["H", "2c", 0, 0, 0.5], ["H", "4i", 0.3327, 0, 0.1691], ["Cl", "4i", 0.3335, 0, 0.6653]], "relaxed_in": "r²SCAN+rVV10", "starting_structure": "a calculated one from the Alexandria database"}, "ground_state": {"method": "r²SCAN+rVV10", "program": "dft", "energy_above_hull_meV_per_atom": 37, "magnetic_order": "none"}, "notes_on_the_results": {"notes": ["Every transition is moved up by 0.46 eV, which makes the least direct gap 3.53 eV, as in HSE06. That is also its band gap, to within 0.02 eV.", "The transition across r²SCAN+rVV10's least direct gap, at the zone-boundary point k = (0.5, 0.5, 0), is allowed: its Kane energy 2|p|²/m is 1.35 eV, as a mean over polarisations.", "Some polarisation reaches 1 per μm at 3.53 eV, and at 3.72 eV all of them do, a spread of 0.19 eV. The first polarisation lies along b and the last at 44° from c, 90° apart.", "Up to 11 eV, the mean ε₂, smoothed by 0.1 eV, has 5 peaks, of which the lowest in energy and the most prominent are 2.9 at 4.5 eV, 3.6 at 5.4 eV, 2.5 at 6.0 eV and 2.3 at 8.1 eV.", "Spin–orbit coupling, which is left out, narrows the least direct gap by 0.07 eV, and may move the onsets by as much."]}, "run_times": {"this_property": ["HSE06 single point with band energies (12 atoms, 15 k-points, bands at 7 k-points): 16 s on 16 vCPUs (Intel Xeon).", "r²SCAN+rVV10 single point with independent-particle optics (12 atoms, 60 k-points, 111 bands, k·p interpolation between the k-points): 64 s on 4 vCPUs (Intel Xeon).", "r²SCAN+rVV10 single point with independent-particle optics (12 atoms, 60 k-points, 1 k-point for the optics, 28 empty bands): 35 s on 4 vCPUs (Intel Xeon).", "Together these used 11 vCPU-minutes."]}}